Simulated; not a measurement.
{"formula": "Hf3NiCu2Al3", "space_group": "P-62m", "property": "relaxed structure and formation energy", "method": {"name": "r²SCAN", "program": "dft", "known_error": "On alloys and other crystals with few anions or none in our tests, it missed measured formation enthalpies by 0.05 eV per atom and volumes by 1.5% on average. Its competing phases and elements may have used any of our builds. Put on one zero, their energies agreed within 0.13 meV per atom in nine of ten, but about one magnetic run in fifty ended in another state."}, "notes": ["A learned potential took the relaxation's first steps, and DFT finished it. No distortion of lower symmetry was looked for, except any that an order of spins or orbitals brings, so the crystal may be unstable against one.", "The values with spin–orbit coupling rest on a further run, with no atom moved. All the others leave it out.", "The hull is built from a list of measured and predicted phases of these elements, in the same method. Most of those were relaxed by a learned potential and then loosely by DFT, which in a few left the potential's cell as it was.", "In our tests the cohesive energies of 22 transition metals missed by 0.4 eV per atom on average, and a compound carries its elements' errors in proportion.", "The states at the Fermi level are averaged over about 0.1 eV.", "The formation energy is relative to hcp Hf, ferromagnetic fcc Ni, fcc Cu and fcc Al.", "Our list of phases has no other structure of this formula, so none was compared."], "structure": {"cell": {"a": 6.448, "c": 3.953}, "sites": [["Hf", "3f", 0.4128, 0, 0], ["Ni", "1a", 0, 0, 0], ["Cu", "2d", "1/3", "2/3", 0.5], ["Al", "3g", 0.7567, 0, 0.5]], "relaxed_in": "r²SCAN", "before_relaxation": {"source": "a calculated one from the Open Quantum Materials Database", "space_group": "P-62m", "cell": {"a": 6.472, "c": 3.966}, "sites": [["Hf", "3f", 0.4123, 0, 0], ["Ni", "1a", 0, 0, 0], ["Cu", "2d", "1/3", "2/3", 0.5], ["Al", "3g", 0.7559, 0, 0.5]]}}, "values": {"formation_energy_eV_per_atom": -0.545, "energy_above_hull_meV_per_atom": 0, "cohesive_energy_eV_per_atom": 5.25, "band_gap_eV": 0.0, "states_at_fermi_level_per_eV_per_atom": 0.39, "unenhanced_sommerfeld_coefficient_mJ_per_K2_per_mol_of_atoms": 0.91, "density_g_per_cm3": 9.36, "volume_Å3_per_atom": 15.81, "magnetic_order": "none", "formation_energy_with_spin_orbit_eV_per_atom": -0.545, "band_gap_with_spin_orbit_eV": 0.0, "states_at_fermi_level_with_spin_orbit_per_eV_per_atom": 0.39, "dimensions_of_bonding": 3, "is_polar": false, "nearest_neighbours_Å": {"Cu–Al": 2.49, "Ni–Al": 2.52, "Hf–Ni": 2.66}, "neighbours": {"Hf": "1 Ni at 2.66 Å, 4 Cu at 2.77 Å, 6 Al (2 at 2.97 and 4 at 3.05 Å) and 4 Hf at 3.37 Å", "Ni": "6 Al at 2.52 Å and 3 Hf at 2.66 Å", "Cu": "3 Al at 2.49 Å and 6 Hf at 2.77 Å", "Al": "2 Cu at 2.49 Å, 2 Ni at 2.52 Å, 2 Al at 2.72 Å and 6 Hf (2 at 2.97 and 4 at 3.05 Å)"}, "shortest_distances_of_other_pairs_Å": {"Cu–Cu": 3.72, "Ni–Ni": 3.95}, "lowest_mixture_of_other_formulas": [{"formula": "HfCuAl", "space_group": "P-62m", "share_of_atoms": 0.667, "formation_energy_eV_per_atom": -0.441, "structure_is_from": "Alexandria"}, {"formula": "HfNiAl", "space_group": "P-62m", "share_of_atoms": 0.333, "formation_energy_eV_per_atom": -0.674, "structure_is_from": "the Materials Project"}], "energy_above_that_mixture_meV_per_atom": -26}, "notes_on_the_results": {"notes": ["The relaxed crystal is itself among the listed phases, one from OQMD.", "No lower state came from starting with parallel spins."]}, "run_times": {"relaxation_and_ground_state": ["The learned potential PET-OMat, first guess at the structure, which DFT may not use (9 atoms): 12 s on 4 vCPUs (AMD EPYC).", "r²SCAN single point, 5 runs (9 atoms): from 10 s (324 k-points, light settings) to 21 s (832 k-points) on 4 vCPUs (AMD EPYC), summing to 85 s.", "r²SCAN relaxation (9 atoms, 360 k-points, 5 steps): 28 s on 4 vCPUs (AMD EPYC).", "r²SCAN single point with band energies (9 atoms, 360 k-points, bands at 144 k-points): 41 s on 4 vCPUs (AMD EPYC).", "r²SCAN single point with density of states (9 atoms, 200 k-points, 1,600-point k-mesh for the density of states): 25 s on 4 vCPUs (AMD EPYC).", "r²SCAN+SOC single point with density of states (9 atoms, 200 k-points, 1,600-point k-mesh for the density of states): 24 s on 16 vCPUs (AMD EPYC).", "Together these used 19 vCPU-minutes."]}}